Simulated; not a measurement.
{"formula": "FeCo2Ge2", "space_group": "Pmma", "property": "relaxed structure and formation energy", "method": {"name": "r²SCAN", "program": "dft", "known_error": "On magnetic metals in our tests, it missed measured formation enthalpies by 0.08 eV per atom and volumes by 2% on average. Its competing phases and elements may have used one too. Put on one zero, their energies agreed within 0.13 meV per atom in nine of ten, but about one magnetic run in fifty ended in another state."}, "notes": ["A learned potential took the relaxation's first steps, and DFT finished it. No distortion of lower symmetry was looked for, except any that an order of spins or orbitals brings, so the crystal may be unstable against one.", "The hull is built from a list of measured and predicted phases of these elements, in the same method. Most of those were relaxed by a learned potential and then loosely by DFT, which in a few left the potential's cell as it was.", "In our tests the cohesive energies of 22 transition metals missed by 0.4 eV per atom on average, and a compound carries its elements' errors in proportion.", "The states at the Fermi level are averaged over about 0.1 eV.", "A label such as Co1 counts that element's sites, in the structure's order.", "The formation energy is relative to ferromagnetic bcc Fe, ferromagnetic fcc Co (lower in r²SCAN than its usual form) and diamond Ge.", "Our list of phases has no other structure of this formula, so none was compared.", "r²SCAN puts the magnetic metals Cr, Fe and Co too low in energy beside many of their compounds, so one that has been made can seem unstable, most of all where that element is among its competing phases. In our tests, the formation energies of CoSb, Co₂P, Zr₂Co, HfCo₂, FeGe, FeSi and Cr₃Si lay about 0.1 to 0.2 eV per atom above measured ones, but those of Pt's alloys with Cr or Fe (CrPt₃, FePt, FePt₃ and Fe₃Pt) lay about as far below.", "r²SCAN can give a metal moments that are too large, or that the real one lacks, and can choose the wrong order."], "caution": "Some of these results are doubtful; see the notes after them.", "structure": {"cell": {"a": 4.974, "b": 3.788, "c": 6.719}, "sites": [["Fe", "2a", 0, 0, 0], ["Co", "2d", 0, 0.5, 0.5], ["Co", "2f", 0.25, 0.5, 0.165], ["Ge", "2e", 0.25, 0, 0.3828], ["Ge", "2f", 0.25, 0.5, 0.8044]], "relaxed_in": "r²SCAN", "before_relaxation": {"source": "a calculated one from the Alexandria database", "space_group": "Pmma", "cell": {"a": 4.987, "b": 3.815, "c": 6.756}, "sites": [["Fe", "2a", 0, 0, 0], ["Co", "2d", 0, 0.5, 0.5], ["Co", "2f", 0.25, 0.5, 0.1673], ["Ge", "2e", 0.25, 0, 0.3773], ["Ge", "2f", 0.25, 0.5, 0.8079]]}}, "values": {"formation_energy_eV_per_atom": -0.054, "energy_above_hull_meV_per_atom": 110, "cohesive_energy_eV_per_atom": 4.43, "band_gap_eV": 0.0, "states_at_fermi_level_per_eV_per_atom": 0.71, "unenhanced_sommerfeld_coefficient_mJ_per_K2_per_mol_of_atoms": 1.68, "density_g_per_cm3": 8.37, "volume_Å3_per_atom": 12.66, "magnetic_order": "ferromagnetic", "kind_of_order_is_decided_in_this_method": false, "net_moment_μB_per_formula_unit": 3.61, "dimensions_of_bonding": 3, "is_polar": false, "nearest_neighbours_Å": {"Co–Ge": 2.39, "Fe–Fe": 2.49}, "neighbours": {"Fe": "2 Fe at 2.49 Å, 4 Co at 2.52 Å and 6 Ge (4 at 2.62 and 2 at 2.86 Å)", "Co1": "6 Ge (2 at 2.39 and 4 at 2.40 Å) and 4 Co (2 at 2.49 and 2 at 2.57 Å)", "Co2": "5 Ge (2 at 2.39, 1 at 2.42 and 2 at 2.50 Å), 4 Fe at 2.52 Å and 2 Co at 2.57 Å", "Ge1": "6 Co (2 at 2.39 and 4 at 2.40 Å) and 2 Fe at 2.86 Å", "Ge2": "5 Co (2 at 2.39, 1 at 2.42 and 2 at 2.50 Å) and 4 Fe at 2.62 Å"}, "shortest_distances_of_other_pairs_Å": {"Ge–Ge": 2.94}, "lowest_mixture_of_other_formulas": [{"formula": "Co2FeGe", "space_group": "Fm-3m", "share_of_atoms": 0.8, "formation_energy_eV_per_atom": -0.205, "structure_is_from": "the Materials Project"}, {"formula": "Ge", "share_of_atoms": 0.2}], "energy_above_that_mixture_meV_per_atom": 110}, "notes_on_the_results": {"notes": ["The relaxed crystal is itself among the listed phases, one from Alexandria.", "The magnetic order is undecided, since the lowest states are too close to rank with confidence."]}, "run_times": {"relaxation_and_ground_state": ["The learned potential PET-OMat, first guess at the structure, which DFT may not use (10 atoms): 8 s on 4 vCPUs (Intel Xeon).", "r²SCAN single point, 6 runs (10 atoms): from 11 s (72 k-points, spin-polarised) to 37 s (378 k-points, spin-polarised, light settings) on 4 vCPUs, summing to 2.1 min.", "r²SCAN single point, 16 runs (spin-polarised): from 11 s (10 atoms, 360 k-points, light settings) to 90 s (20 atoms, 189 k-points, light settings) on 16 vCPUs (AMD EPYC), summing to 8.2 min.", "r²SCAN relaxation, 3 runs (spin-polarised): from 12 s (10 atoms, 280 k-points, 6 steps) to 88 s (20 atoms, 352 k-points, 5 steps) on 16 vCPUs (AMD EPYC), summing to 2.2 min.", "r²SCAN single point, 6 runs (spin-polarised, light settings): from 29 s (20 atoms, 200 k-points) to 6.8 min (20 atoms, 192 k-points) on 16 vCPUs (AMD EPYC), summing to 14 min.", "r²SCAN single point (40 atoms, 128 k-points, spin-polarised, light settings): 15 min on 32 vCPUs (Intel Xeon).", "r²SCAN single point, with its SCF unconverged, 2 runs (10 atoms, 360 k-points, spin-polarised, light settings): 4.1 to 7.2 min each on 4 vCPUs (AMD EPYC).", "r²SCAN single point, with its SCF unconverged (40 atoms, 128 k-points, spin-polarised, light settings): 6.0 min on 16 vCPUs (AMD EPYC).", "r²SCAN single point with band energies (10 atoms, 704 k-points, bands at 310 k-points, spin-polarised): 21 s on 16 vCPUs (AMD EPYC).", "Together these used 17 vCPU-hours."]}}